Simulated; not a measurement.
{"step": "NiCl* → Ni* + Cl*", "covered_by": "Si*, 16 in the cell, or 15.3 a nm²", "face": "δ-Ni₂Si(100)", "about": "Part of a network of reactions for the thermal atomic layer deposition of Ni2Si on itself. The slab was cut from the crystal at rev-vdW-DF2's lattice (a = 5.016, b = 3.715, c = 7.040 Å), and is 6.9 Å thick, with its lowest 44% of atoms held and Ni outermost. In rev-vdW-DF2 it had the lowest surface energy, by only 1 to 3%, of 57 endings of 9 low-index faces that aren't polar, each in its smallest cell, at chemical potentials midway between those of the film's equilibria with its two neighbouring solids. In rev-vdW-DF2's tests of this slab with Cl, CO and an adatom, a finer k-mesh than the energies' moved an energy of adsorption by up to 0.007 eV (0.5%), a wider cell (where the site was the same) by 0.009 eV (0.7%), and more held layers by 0.07 eV (5.0%), where the percentages are of those energies' mean size. The film is taken to be this form of the crystal, though it may grow in another, or be amorphous.", "method": "Plane-wave PAW DFT in our DFT code. rev-vdW-DF2 made the structures and vibrations, from starts that learned potentials proposed, and r²SCAN+rVV10, optB88-vdW and RPBE are single points on those structures. optB88-vdW is close kin to rev-vdW-DF2, so their agreement shows little. RPBE has no dispersion, so it binds large fragments too weakly, to the slab and to each other. A star marks what is adsorbed. Energies are electronic, with no zero-point energy unless they say so. PET-MAD ran with D3 dispersion. The slab is Ni48Si24, with its lowest 32 atoms held, in a cell of 1.05 nm² by 25 Å, with a dipole correction. Its k-mesh is 2×2 shifted for structures and 3×3 for energies, which are extrapolated from a Gaussian smearing of 0.2 eV. Each energy had a search for lower electronic states. rev-vdW-DF2's also tested for a magnet, and the other methods have spin only where it found one. In a bond or a structure the slab's atoms are marked (s) and the layer's (l), and z is from the slab's highest atom under the layer alone. Atoms count as bonded within 1.22 times the sum of their covalent radii plus 0.1 Å, and hollows of different stacking aren't told apart. Wavenumbers are with the slab held still, so by the reduced mass the stretch of a bond to one of its atoms is too low, by up to about half where that atom is much the lighter. The layer is held still too, so the stretch of a heavy atom's bond to one of its light atoms can be several times too low. The layer serves as the surface. Its atoms stay near their places in the lowest arrangement found in which all touch the slab, and none of the slab's moves by over about 1.8 Å. Each energy is taken against that layer alone. Whatever the equation names is added to the whole layer. Whether such a layer would form, or last at a process's temperature, isn't tested here. Each reactant and product is at its lowest found, in a cell of its own with the whole layer.", "the_layer_alone_in_rev-vdW-DF2": {"copies_by_their_bonds": {"Si to 3 Ni and 2 Si": 5, "Si to 1 Ni": 4, "Si to 2 Ni": 3, "Si to 2 Ni and 1 Si": 2, "Si to 3 Ni and 3 Si": 1, "Si to 3 Ni": 1}, "contacts_of_bonding_length_between_copies": {"Si–Si": 23}}, "search": "The learned potential PET-MAD began 18 scans and 40 guesses with the bonds half made, and refined the lowest. Another search began from a low pose of NiCl* that DFT had relaxed, and DFT also tried pulling that apart. DFT tried only the lowest few paths, and a lower one may exist. Moves between sites are taken to be faster than the step.", "known_errors": ["Against 15 barriers of small molecules on Ru, Rh, Ir and NiAl, derived from measurements (three are those of functionals that match molecular beams, one of them RPBE), the mean absolute error was 0.41 eV (46% of the mean size) in rev-vdW-DF2, 0.50 (55%) in r²SCAN+rVV10, 0.35 (39%) in optB88-vdW and 0.16 (18%) in RPBE. On average rev-vdW-DF2 put the 7 from the gas 0.56 eV (77%) too low, the 5 splittings on the surface 0.29 eV (31%) too low and the 3 recombinations 0.28 eV (22%) too high. In rev-vdW-DF2, 29 differences between them of over 0.2 eV (0.87 on average) were 58% off, and 86% had the right sign. So rev-vdW-DF2 missed our pass mark (0.2 eV and 25%, with differences under 50% off and 85% right in sign). RPBE met it. Trends between faces are barely tested. No measured case had a halogen, a precursor or a large ligand, or was on Mo or a silicide.", "In all 26 whole reactions that were checked against tabulated enthalpies (of metal halides, carbonyls and RuO₄), all four methods put the way from the gaseous precursor to the film too far uphill, by a mean 1.6 to 1.9 eV a molecule (47% to 57% of the mean size). Their spread doesn't show this error, and how it's shared among the steps is unknown.", "That check is of clean faces. Among spectators only two values were checked, water's binding among O on Ru and CO's barrier to burning among O on Rh (with 0.44 of a layer, against the measured 0.5), and the mean absolute error was 0.18 eV (20% of the mean size) in rev-vdW-DF2, 0.33 (37%) in r²SCAN+rVV10, 0.18 (21%) in optB88-vdW and 0.27 (30%) in RPBE. These are too few for a pass.", "A lower arrangement may exist. A fragment that is no step's reactant has seldom had such a start.", "Of 161 random states and tops on covered faces, a search twice as long from another seed found one lower by over 0.1 eV for 29 (18%), by 1.12 eV at most, and only a higher one for 25. It found one for 1 of the 2 that had none.", "In 14 random cases with no spin in the narrower cells, VASP's r²SCAN+rVV10 gave the saddles' heights over their two ends within 0.008 eV of this program's on average (1.0% of their mean size), and 0.04 eV at worst."], "outcome": "The top is a saddle that was converged on DFT's forces, with a negative curvature along its mode. DFT relaxations from its two sides gave the structures before and after it. Those could stop at 0.05 eV/Å, so either may be a shelf and no true minimum.", "top_above_the_reactants_eV": {"covered": {"rev-vdW-DF2": 0.55, "r²SCAN+rVV10": 0.69, "optB88-vdW": 0.47, "RPBE": 0.51, "range": "0.22 eV, 40% of their mean size (0.22 eV without RPBE)"}, "clean": {"rev-vdW-DF2": 0.25, "r²SCAN+rVV10": 0.35, "optB88-vdW": 0.2, "RPBE": 0.21}}, "top_above_the_products_eV": {"covered": {"rev-vdW-DF2": 0.86, "r²SCAN+rVV10": 0.91, "optB88-vdW": 0.8, "RPBE": 0.86, "range": "0.11 eV, 13% of their mean size (0.11 eV without RPBE)"}, "clean": {"rev-vdW-DF2": 0.14, "r²SCAN+rVV10": 0.12, "optB88-vdW": 0.15, "RPBE": 0.14}}, "reaction_energy_eV": {"covered": {"rev-vdW-DF2": -0.31, "r²SCAN+rVV10": -0.22, "optB88-vdW": -0.33, "RPBE": -0.35, "range": "0.13 eV, 43% of their mean size (0.11 eV without RPBE)", "signs": "agree"}, "clean": {"rev-vdW-DF2": 0.12, "r²SCAN+rVV10": 0.23, "optB88-vdW": 0.05, "RPBE": 0.07}}, "rise_of_the_top_from_the_clean_face_eV": {"rev-vdW-DF2": 0.2, "r²SCAN+rVV10": 0.27, "optB88-vdW": 0.24, "RPBE": 0.24, "range": "0.07 eV, 29% of their mean size (0.07 eV without RPBE)", "signs": "agree"}, "rates": {"about": "By transition-state theory, at kT/h over the highest in free energy of the top and the two sides, with no tunnelling, diffusion or count of equivalent paths. Where two fragments meet, a constant is per site, and is to be multiplied by both coverages. The adsorbate's atoms vibrate harmonically on a rigid slab, with imaginary modes and those under 50 cm⁻¹ raised to that, which understates the entropy of what is loosely bound. They leave out the layer's own vibrations and the entropy of its arrangements.", "°C": [200, 300, 400], "forward": {"rev-vdW-DF2_zero_point_change_to_the_top_eV": 0.0, "rev-vdW-DF2_prefactor_over_the_top_at_300_°C_per_s": "2.4e+12", "log10_rate_constant_per_s": {"rev-vdW-DF2": [6.6, 7.6, 8.3], "r²SCAN+rVV10": [5.1, 6.4, 7.3], "optB88-vdW": [7.4, 8.3, 8.9], "RPBE": [7.0, 7.9, 8.6], "range": [2.3, 1.9, 1.6], "range_without_RPBE": [2.3, 1.9, 1.6]}}, "backward": {"rev-vdW-DF2_zero_point_change_to_the_top_eV": -0.01, "rev-vdW-DF2_prefactor_over_the_top_at_300_°C_per_s": "3.0e+12", "log10_rate_constant_per_s": {"rev-vdW-DF2": [3.4, 5.0, 6.1], "r²SCAN+rVV10": [2.9, 4.6, 5.8], "optB88-vdW": [4.0, 5.5, 6.5], "RPBE": [3.4, 5.0, 6.1], "range": [1.1, 0.9, 0.7], "range_without_RPBE": [1.1, 0.9, 0.7]}}}, "in_rev-vdW-DF2": {"apart": {"NiCl*": "Ni to 2 Ni and 6 Si; Cl to 1 Si", "Ni*": "Ni to 3 Ni and 6 Si", "Cl*": "Cl to 1 Si"}, "along_the_path": {"before": {"eV_against_the_top_on_the_structures_mesh": -0.19, "parting_Ni1–Cl2_Å": 2.18, "bonded": "Ni to 3 Si; Cl to 1 Si"}, "top": {"eV_against_the_top_on_the_structures_mesh": 0.0, "parting_Ni1–Cl2_Å": 2.34, "bonded": "Ni to 1 Ni and 3 Si; Cl to 1 Si"}, "after": {"eV_against_the_top_on_the_structures_mesh": -0.91, "parting_Ni1–Cl2_Å": 3.61, "bonded": "Ni to 3 Ni and 6 Si; Cl to 1 Si"}}, "at_the_top": {"bonds_to_the_slab_Å": {"Ni1–Si(l)": [2.18, 2.24, 2.28], "Ni1–Ni(s)": [2.7], "Cl2–Si(l)": [2.28]}, "own_bonds_Å": {"Ni1–Cl2": 2.34}, "bader_charge_e": -0.86, "bader_charges_e": {"Ni1": -0.22, "Cl2": -0.63}, "work_function_eV": {"the_layer_alone": 4.84, "with_it": 5.04}, "wavenumbers_cm-1": "35i 88 125 172 204 272", "structure_Å": "Ni1 0.00 0.00 2.03; Cl2 1.73 -0.42 3.55; Ni(s) 1.42 -0.59 -0.19; Si(l) 1.29 -1.86 1.84; Si(l) 0.67 1.51 0.61; Si(l) -1.76 1.33 1.64"}}, "run_times": ["a search for a fragment's layers with the learned potential PET-MAD (97 atoms): 3,870 s on 16 vCPUs (AMD EPYC).", "anneals by molecular dynamics, and relaxations with a learned potential, and not DFT (88 atoms): 92 s on one shared H100.", "relaxations with a learned potential, and not DFT (88 atoms): 1 s on one shared H100.", "rev-vdW-DF2 relaxation of a slab in our DFT code, 5 runs (88 atoms): 44 to 94 s each on 16 vCPUs (AMD EPYC).", "rev-vdW-DF2 single point on a slab in our DFT code, with a search for lower electronic states, 4 runs (88 to 90 atoms): 24 to 1,283 s each on 16 vCPUs (AMD EPYC, Intel Xeon).", "a search for a fragment's poses with the learned potential PET-MAD (90 atoms): 178 s on 16 vCPUs (AMD EPYC).", "a search for a step's saddles with the learned potential PET-MAD, 2 runs (90 atoms): 484 to 793 s each on 16 vCPUs (AMD EPYC).", "rev-vdW-DF2 search for a saddle and its ends in our DFT code, with the learned potential PET-MAD choosing the steps, 3 runs (90 atoms): 934 to 3,160 s each on 16 vCPUs (AMD EPYC, Intel Xeon).", "r²SCAN+rVV10 single point on a slab in our DFT code, with a search for lower electronic states, 2 runs (88 to 90 atoms): 161 to 180 s each on 16 vCPUs (AMD EPYC).", "optB88-vdW single point on a slab in our DFT code, with a search for lower electronic states, 2 runs (88 to 90 atoms): 46 to 79 s each on 16 vCPUs (AMD EPYC).", "RPBE single point on a slab in our DFT code, with a search for lower electronic states, 2 runs (88 to 90 atoms): 42 to 205 s each on 16 vCPUs (AMD EPYC, Intel Xeon).", "rev-vdW-DF2 force constants of an adsorbate by finite differences in our DFT code (90 atoms): 495 s on 16 vCPUs (Intel Xeon)."]}